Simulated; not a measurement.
{"formula": "Zr5Pb3S", "space_group": "P6_3/mcm", "property": "dilute substitutional solute", "of": {"solute": "Mn"}, "method": {"name": "r²SCAN supercell, relaxed in a fixed cell and corrected for its strain", "program": "dft", "known_error": "In pure non-magnetic metals, plain r²SCAN missed 22 measured heats of solution by 0.13 eV on average and up to 0.5, 32 changes of volume by 0.6 Å³ and up to 3.8, with transition metals' the worst, and 18 bindings with a vacancy by 0.07 eV and up to 0.2, and all three heats at saturation were 0.3 to 0.7 eV too high; no compound was checked."}, "notes": ["One atom of Mn took the place of one of S or Pb or Zr in a supercell of 54 atoms that repeats every 10.6 Å, and the atoms were relaxed in the fixed cell. Each of four unlike sites was calculated.", "An element's sites are numbered in the order in which the structure lists them.", "The values leave out spin–orbit coupling."], "structure": {"cell": {"a": 8.649, "c": 6.06}, "sites": [["Zr", "4d", "1/3", "2/3", 0], ["Zr", "6g", 0.2492, 0, 0.25], ["Pb", "6g", 0.6011, 0, 0.25], ["S", "2b", 0, 0, 0]], "relaxed_in": "r²SCAN", "starting_structure": "a calculated one from the Open Quantum Materials Database"}, "values": {"replaces": "S", "heat_of_solution_from_its_element_eV": 0.16, "chemical_potential_of_the_replaced_atom_for_that_heat_from_its_element_eV": -3.92, "heat_of_solution_at_saturation_eV": 0.26, "change_of_volume_Å3_per_solute_atom": 0.9, "solute_moment_μB": 2.3}, "ground_state": {"method": "r²SCAN", "program": "dft", "energy_above_hull_meV_per_atom": 0, "magnetic_order": "none"}, "notes_on_the_results": {"notes": ["Its heat of solution on S is 0.16 eV, counted from antiferromagnetic δ-Mn (space group Im-3m, lower in r²SCAN than its usual form). That is for the growth of the host that favours the solute most, with a chemical potential, counted from the element at 0 K, of −3.92 eV for S, in equilibrium with solid Zr₅Pb₃ from the Materials Project. The heat would be 0.18 eV on Pb, 0.71 eV on Zr1 and 0.89 eV on Zr2, in the growth that favours each. So those differences needn't be site preferences. The Mn prefers the site of S to that of Pb by 0.07 eV where the host is grown poorest in S, the site of Pb to that of S by 0.12 eV where it is poorest in Pb, and the site of Zr1 to that of S by 0.46 eV where it is poorest in Zr. At saturation the heat on S is 0.26 eV, with chemical potentials, counted from the elements at 0 K, of −0.09 eV for Mn and −3.92 eV for S, in equilibrium with solid Zr₂₀Pb₁₃ (structure by analogy), solid Zr₅Pb₄ (structure by analogy) and solid ZrMn₂ from the Materials Project. That heat depends on how stable solid Zr₂₀Pb₁₃ and solid Zr₅Pb₄ really are, for which only a predicted structure was used. The higher the heat at saturation, the less dissolves.", "With the Mn on S, relaxing moves the nearest atoms: 6 Zr by under 0.01 Å; 2 S by 0.22 Å inwards. The Mn stays on the site, and as nearest neighbours has 6 Zr at 2.64 Å and 2 S at 2.81 Å. By the cell's stress and the host's bulk modulus, each atom of Mn would swell the crystal by 0.9 Å³, or 4% of a mean atom's volume. The Mn has a moment of 2.33 μB. A real solute's may fluctuate or be screened, which this calculation can't show, and its size and heat depend on it. The cell has a net moment of 1.67 μB, along the solute's.", "On Pb the Mn would change the volume by −4.3 Å³, has a moment of 4.03 μB, and has 9 Zr at 2.92 to 3.23 Å and 2 Pb at 3.40 Å. On Zr1 it would change the volume by −3.0 Å³, has a moment of 4.11 μB, and has 6 Pb at 3.00 Å and 2 Zr at 3.01 Å. On Zr2 it would change the volume by −1.1 Å³, has a moment of 4.21 μB, and has 2 S at 2.79 to 2.88 Å and 5 Pb at 2.88 to 3.29 Å.", "No site between the atoms was calculated. Each cell was relaxed again after the Mn had been pushed 0.3 Å off its place, so that no symmetry could hold it. That gained no more than 0.02 eV. A lower form may still have been missed. Zero-point motion and the entropy of vibrations are left out."]}, "run_times": {"this_property": ["Choice of a supercell: 2 s on 16 vCPUs (Intel Xeon).", "r²SCAN single point, 11 runs: from 14 s (18 atoms, 384 k-points) to 6.8 min (54 atoms, 128 k-points, spin-polarised) on 16 vCPUs, summing to 23 min.", "r²SCAN relaxation in a fixed cell, 16 runs (54 atoms, 3×3×3 k-mesh): from 19 s (4 steps) to 4.0 min (spin-polarised, 5 steps) on 16 vCPUs, summing to 30 min.", "Together these used 14 vCPU-hours.", "Its runs, timed or not, include those on the perfect crystal, but not any shared ones behind its elements' energies and its competing phases."]}}